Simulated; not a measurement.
{"formula": "Cs3Ca2PaSe6", "space_group": "C2/m", "property": "relaxed structure and formation energy", "method": {"name": "r²SCAN+rVV10", "program": "dft", "known_error": "On compounds of Pa to Cm in our tests, with or without rVV10, it missed over 50 measured formation enthalpies by 0.07 to 0.08 eV per atom and 147 volumes by 2.2% on average. Its competing phases and elements may have used any of our builds. Put on one zero, their energies agreed within 0.13 meV per atom in nine of ten, but about one magnetic run in fifty ended in another state."}, "notes": ["A learned potential took the relaxation's first steps, and DFT finished it. No distortion of lower symmetry was looked for, except any that an order of spins or orbitals brings, so the crystal may be unstable against one.", "The values with spin–orbit coupling rest on a further run, with no atom moved. All the others leave it out. With Pa to Cm we haven't tested the coupling's effect on the formation energy against measurement, and it can differ much between functionals and between programs.", "The hull is built from a list of measured and predicted phases of these elements, in the same method. Most of those were relaxed by a learned potential and then loosely by DFT, which in a few left the potential's cell as it was.", "In our tests the cohesive energies of Th to Cm missed by up to 1 eV per atom.", "A label such as Cs1 counts that element's sites, in the structure's order.", "The formation energy is relative to bcc Cs, fcc Ca, tetragonal Pa and trigonal Se.", "Our list of phases has no other structure of this formula, so none was compared.", "Few compounds of Pa have been made, so a missing competing phase is likelier than usual.", "Protactinium has no stable isotope, so this crystal is radioactive.", "The gap in r²SCAN+rVV10 is typically 20 to 30% too narrow, by our tests.", "With spin–orbit coupling a gap in r²SCAN+rVV10 is usually too narrow, so it needn't be nearer the real one than the gap without."], "values": {"formation_energy_eV_per_atom": -1.869, "energy_above_hull_meV_per_atom": 0, "cohesive_energy_eV_per_atom": 4.36, "band_gap_eV": 2.04, "gap_is_direct": true, "least_direct_gap_eV": 2.04, "density_g_per_cm3": 4.99, "volume_Å3_per_atom": 32.82, "magnetic_order": "none", "formation_energy_with_spin_orbit_eV_per_atom": -1.876, "band_gap_with_spin_orbit_eV": 1.89, "least_direct_gap_with_spin_orbit_eV": 1.89, "dimensions_of_bonding": 3, "is_polar": false, "nearest_neighbours_Å": {"Pa–Se": 2.79, "Ca–Se": 2.97, "Cs–Se": 3.54}, "neighbours": {"Cs1": "6 Se (4 at 3.54 and 2 at 3.66 Å)", "Cs2": "6 Se (2 at 3.54, 2 at 3.58 and 2 at 3.62 Å)", "Ca": "6 Se (2 at 2.97, 2 at 2.98 and 2 at 2.99 Å) [CaSe₆ octahedron, angles 81 to 95°]", "Pa": "6 Se (4 at 2.79 and 2 at 2.80 Å) [PaSe₆ octahedron]", "Se1": "1 Pa at 2.80 Å, 2 Ca at 2.99 Å and 3 Cs (2 at 3.58 and 1 at 3.66 Å)", "Se2": "1 Pa at 2.79 Å, 2 Ca at 2.97 and 2.98 Å and 3 Cs (2 at 3.54 and 1 at 3.62 Å)"}, "lowest_mixture_of_other_formulas": [{"formula": "Cs3PaSe4", "space_group": "Cmmm", "share_of_atoms": 0.667, "formation_energy_eV_per_atom": -1.547, "structure_is_from": "Alexandria"}, {"formula": "CaSe", "space_group": "Fm-3m", "share_of_atoms": 0.333, "formation_energy_eV_per_atom": -2.337, "structure_is_from": "the Materials Project"}], "energy_above_that_mixture_meV_per_atom": -59}, "structure": {"cell": {"a": 7.415, "b": 12.826, "c": 8.637, "beta": 106.48}, "sites": [["Cs", "2a", 0, 0, 0], ["Cs", "4g", 0, 0.3254, 0], ["Ca", "4h", 0, 0.166, 0.5], ["Pa", "2d", 0, 0.5, 0.5], ["Se", "4i", 0.2503, 0, 0.6903], ["Se", "8j", 0.2191, 0.3429, 0.6864]], "relaxed_in": "r²SCAN+rVV10", "before_relaxation": {"source": "a calculated one from the Alexandria database", "space_group": "C2/m", "cell": {"a": 7.542, "b": 13.054, "c": 8.695, "beta": 106.71}, "sites": [["Cs", "2a", 0, 0, 0], ["Cs", "4g", 0, 0.3267, 0], ["Ca", "4h", 0, 0.1658, 0.5], ["Pa", "2d", 0, 0.5, 0.5], ["Se", "4i", 0.2512, 0, 0.6881], ["Se", "8j", 0.218, 0.3437, 0.6848]]}}, "notes_on_the_results": {"notes": ["Through its 6 Se, Ca shares edges with 3 Ca and 3 Pa. Through its 6 Se, Pa shares edges with 6 Ca. That count leaves out Cs.", "The relaxed crystal is itself among the listed phases, one from Alexandria.", "No moments survive from a start with parallel spins.", "The band gap is direct, at the zone-boundary point k = (0, 1, 0.5). Here k is in the reciprocal axes of the conventional cell."]}, "run_times": {"relaxation_and_ground_state": ["The learned potential PET-MAD, first guess at the structure, which DFT may not use (12 atoms): 10 s on 4 vCPUs (AMD EPYC).", "r²SCAN+rVV10 single point, 2 runs (12 atoms): 10 s (18 k-points) and 20 s (3×3×3 k-mesh, spin-polarised) on 4 vCPUs (AMD EPYC).", "r²SCAN+rVV10 single point (12 atoms, 100 k-points): 9 s on 16 vCPUs (AMD EPYC).", "r²SCAN+rVV10 relaxation (12 atoms, 3×3×3 k-mesh, 4 steps): 10 s on 16 vCPUs (AMD EPYC).", "r²SCAN+rVV10 single point with band energies, 2 runs (12 atoms, 3×3×3 k-mesh): 12 s (bands at 77 k-points) and 12 s (bands at 56 k-points) on 16 vCPUs (AMD EPYC).", "r²SCAN+rVV10+SOC single point with band energies, 2 runs (12 atoms, 18 k-points): 12 s (with a search for the band edges over many further k-points) and 14 s (bands at 11 k-points) on 16 vCPUs (AMD EPYC).", "Together these used 21 vCPU-minutes."]}}